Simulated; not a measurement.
{"formula": "NaGaH3", "space_group": "P2_1/c", "property": "orbital make-up of the electronic states", "method": {"name": "r²SCAN, with Löwdin's projections of the states", "program": "our DFT code", "known_error": "In our tests on 61 crystals, our DFT code and VASP agreed within 0.05 eV on a centre and 1 point on a share nine times in ten, but another choice of orbitals often changes a share by 10 to 60% of itself, and typically moves a centre by 0.1 eV, or by 0.3 for an early metal's d and 0.7 for a metal's p."}, "notes": ["Our DFT code projects the states on free atoms' orbitals, made orthogonal by Löwdin's method, and our own script averages over energy, so counts and shares are approximate.", "A shell's centre is the mean energy of the middle 80% of its filled states, over all its element's atoms, and its marks are the means around their 10% and 90% points. Its count includes its share of the bonds, so a formally empty shell has one too.", "Energies are from the valence-band top, and states are counted down to −12 eV, or −17 for Ga 4s and Ga 4p. A shell may have gaps between its marks, so its centre is a mean and needn't be a level. Weight in a distant band can pull a mark far out, and the centre too.", "The shares of the highest filled and the lowest empty state are means over any states that are degenerate with them. Those within 0.3 eV can differ, since a flatter band nearby can outweigh that state.", "The rest of the states lies in shells that aren't named, such as most elements' outer s, or in no orbital, as between the atoms. Most metals' empty p shells aren't projected on, so their neighbours' counts and shares take in part of that weight.", "The remaining notes are on the crystal's structure and ground state.", "The gap in r²SCAN is typically 20 to 30% too narrow, by our tests."], "values": {"filled_shells": {"Ga 4s": {"electrons_per_atom": 1.0, "centre_eV": -6.59, "lower_mark_eV": -7.4, "upper_mark_eV": -3.7}, "Ga 4p": {"electrons_per_atom": 2.3, "centre_eV": -1.86, "lower_mark_eV": -4.1, "upper_mark_eV": -0.4}, "H 1s": {"electrons_per_atom": 1.2, "centre_eV": -2.91, "lower_mark_eV": -6.6, "upper_mark_eV": -1.3}}, "shares_within_0.3_eV_of_the_valence_band_top_percent": {"Ga 4p": 69, "H 1s": 23, "Ga 4s": 6, "the rest": 1}, "shares_within_0.3_eV_of_the_conduction_band_bottom_percent": {"Ga 4p": 38, "H 1s": 19, "Ga 4s": 11, "the rest": 32}, "shares_of_the_highest_filled_state_percent": {"Ga 4p": 70, "H 1s": 23, "Ga 4s": 6, "the rest": 1}, "shares_of_the_lowest_empty_state_percent": {"Ga 4p": 40, "H 1s": 20, "Ga 4s": 7, "the rest": 33}}, "structure": {"cell": {"a": 5.919, "b": 4.987, "c": 10.027, "beta": 106.56}, "sites": [["Na", "4e", 0.2054, 0.1375, 0.1738], ["Ga", "4e", 0.3404, 0.636, 0.4264], ["H", "4e", 0.1559, 0.0268, 0.8033], ["H", "4e", 0.1647, 0.7374, 0.0051], ["H", "4e", 0.4322, 0.6295, 0.8462]], "relaxed_in": "r²SCAN", "starting_structure": "a calculated one from the Alexandria database"}, "ground_state": {"method": "r²SCAN", "program": "our DFT code", "energy_above_hull_meV_per_atom": 8, "magnetic_order": "none"}, "run_times": {"this_property": ["Our DFT code, r²SCAN single point with density of states (20 atoms, 75 k-points, 660-point k-mesh for the density of states): 47 s on 16 vCPUs (Intel Xeon)."]}}